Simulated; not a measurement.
{"formula": "TiTeSe", "space_group": "P3m1", "property": "one free layer's structure and bands, and the energy to peel it off the crystal", "method": {"name": "r²SCAN+rVV10", "program": "dft", "known_error": "In our tests its exfoliation energies lay within the wide scatter of measurements for three crystals and 35% under the one measurement for a fourth, and of gapless layers only graphene has been compared, whose work function it put 0.3 eV too low."}, "notes": ["The layer is polar, so its work functions are for its lower face and then its upper one, by the heights in its structure.", "The layer's values leave out spin–orbit coupling.", "The shortest contact between the crystal's layers is Te–Se.", "The layer was relaxed with about 14 Å of vacuum between its images, keeping its symmetry, and wasn't tested for distortions or unstable vibrations. Its cell is converged to about 0.3% by its stress, with any steps made between relaxations in fixed cells.", "The space group and the ground state are the bulk crystal's, as are the sizes of the errors in the later notes, though their warnings about the method hold for the layer too."], "structure": {"free_layer": {"layer_group_in_its_standard_setting": "p3m1", "cell": {"a": 3.654, "b": 3.654, "gamma": 120.0}, "columns": ["element", "x", "y", "height_Å"], "atoms": [["Ti", 0.0, 0.0, -0.215], ["Te", 0.6667, 0.3333, 1.609], ["Se", 0.3333, 0.6667, -1.609]], "relaxed_in": "r²SCAN+rVV10"}, "bulk_crystal": {"cell": {"a": 3.654, "c": 6.431}, "sites": [["Ti", "1a", 0, 0, 0], ["Te", "1b", "1/3", "2/3", 0.2827], ["Se", "1c", "2/3", "1/3", 0.7821]], "relaxed_in": "r²SCAN+rVV10", "starting_structure": "a calculated one from the Materials Project"}}, "values": {"exfoliation_energy_meV_per_Å2": 21.6, "exfoliation_energy_meV_per_atom": 83, "layer_band_gap_eV": 0.0, "layer_states_at_fermi_level_per_eV_per_atom": 0.39, "layer_work_function_eV": [5.09, 4.93], "layer_step_in_vacuum_level_eV": 0.17, "layer_magnetic_order": "none", "layer_thickness_between_outermost_nuclei_Å": 3.22, "layer_strain_when_freed_percent": 0.0, "layer_spacing_in_the_crystal_Å": 6.43, "shortest_contact_between_layers_Å": 3.84}, "ground_state": {"method": "r²SCAN+rVV10", "program": "dft", "energy_above_hull_meV_per_atom": 0, "magnetic_order": "none"}, "run_times": {"this_property": ["r²SCAN+rVV10 single point, 8 runs (3 atoms): from 11 s (225 k-points, cell with vacuum) to 39 s (2,475 k-points) on 4 vCPUs (AMD EPYC), summing to 3.2 min.", "r²SCAN+rVV10 single point (3 atoms, 2,475 k-points): 19 s on 16 vCPUs (AMD EPYC).", "r²SCAN+rVV10 relaxation in a fixed cell, 2 runs (3 atoms, 225 k-points, cell with vacuum, 4 steps): 19 to 20 s each on 4 vCPUs (AMD EPYC).", "r²SCAN+rVV10 single point with band energies (3 atoms, 225 k-points, bands at 115 k-points, cell with vacuum): 22 s on 4 vCPUs (AMD EPYC).", "Together these used 22 vCPU-minutes."]}}